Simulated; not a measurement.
{"formula": "C12H14N2O2S4", "space_group": "P2_1/c", "property": "band gap", "method": {"name": "HSE06, without phonons or spin–orbit coupling, but for the values that name the coupling", "program": "dft", "known_error": ""}, "notes": ["Coordinates of k are in the reciprocal axes of the conventional cell."], "structure": {"cell": {"a": 13.511, "b": 7.837, "c": 6.993, "beta": 102.59}, "sites": [["C", "4e", 0.0181, 0.0774, 0.2667], ["C", "4e", 0.1228, -0.0021, 0.2932], ["C", "4e", 0.1932, 0.1117, 0.2069], ["C", "4e", 0.3333, 0.5497, 0.6087], ["C", "4e", 0.3626, 0.0745, 0.4189], ["C", "4e", 0.4609, 0.5049, 0.921], ["H", "4e", -0.0139, 0.1097, 0.1136], ["H", "4e", 0.0353, 0.4914, 0.1855], ["H", "4e", 0.021, 0.195, 0.3519], ["H", "4e", 0.1186, 0.627, 0.7219], ["H", "4e", 0.1557, -0.0236, 0.4488], ["H", "4e", 0.167, 0.1232, 0.0485], ["H", "4e", 0.1995, 0.2393, 0.2715], ["O", "4e", 0.3421, 0.157, 0.5528], ["N", "4e", 0.2958, 0.043, 0.2421], ["S", "4e", 0.2731, 0.6068, 0.3887], ["S", "4e", 0.4609, 0.6046, 0.7012]], "relaxed_in": "r²SCAN+rVV10", "starting_structure": "a measured one from the Crystallography Open Database"}, "values": {"band_gap_eV": 2.05, "gap_type": "direct", "valence_top_at": "zone-boundary point k = (0.5, 0, 0)", "conduction_bottom_at": "zone-boundary point k = (0.5, 0, 0)", "least_direct_gap_eV": 2.05, "band_gap_with_spin_orbit_eV": 2.05}, "ground_state": {"method": "r²SCAN+rVV10", "program": "dft", "energy_above_hull_meV_per_atom": 174, "band_gap_eV": 1.45, "magnetic_order": "none"}, "notes_on_the_results": {"notes": ["Spin–orbit coupling doesn't change the gap in r²SCAN on this structure, and so is taken not to change HSE06's.", "The remaining notes are on the crystal's structure and ground state.", "Its volume ends 6% smaller than in the measured structure from which it began. The calculation leaves out thermal and zero-point expansion."]}, "run_times": {"this_property": ["HSE06 single point with band energies (68 atoms, 16 k-points, bands at 5 k-points): 60 s on 32 vCPUs (Intel Xeon).", "r²SCAN single point, 2 runs (68 atoms): 10 s (18 k-points) and 33 s (60 k-points) on 16 vCPUs (Intel Xeon).", "r²SCAN single point with band energies, 2 runs (68 atoms, 18 k-points): 28 s (bands at 60 k-points) and 30 s (bands at 22 k-points) on 16 vCPUs (Intel Xeon).", "r²SCAN+SOC single point with band energies (68 atoms, 18 k-points, with a search for the band edges over many further k-points): 22 s on 16 vCPUs (AMD EPYC).", "Together these used 65 vCPU-minutes.", "Of these, the runs added for a study of the band edges with spin–orbit coupling (methods run: r²SCAN, r²SCAN+SOC) used 33 vCPU-minutes.", "A calculation may also rest on runs that weren't added for it."]}}